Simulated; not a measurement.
{"formula": "Ce3ZnAlS7", "space_group": "P6_3", "property": "refractive index and optical absorption", "method": {"name": "r²SCAN by independent particles, moved to HSE06's gap, without excitons, local fields, phonons or spin–orbit coupling", "program": "dft", "known_error": "We have no test on magnets, and in our tests on 54 other crystals with direct gaps over 1.2 eV, it missed the refractive index measured below the gap by 3% on average."}, "notes": ["Spin–orbit coupling, which is left out, splits a partly filled f shell, and may change the gap and this spectrum markedly.", "The onsets share the error of HSE06's gap. We have no test on such magnets, and in our tests on 44 magnetic insulators of 3d metals HSE06 missed the measured gap by 0.7 eV on average.", "The remaining notes are on the crystal's structure and ground state.", "r²SCAN leaves the 4f electron of trivalent Ce at the Fermi level, which can make an insulator a metal. A partly filled 4f shell has several states in r²SCAN, and a calculation can end in one that is up to 0.1 eV per atom above the lowest.", "r²SCAN can choose the wrong magnetic order, or give one to a crystal that really has none."], "caution": "Some of these results are doubtful; see the notes after them.", "values": {"refractive_index_at_long_wavelengths": 2.26, "electronic_permittivity": 5.09, "refractive_index_at_589_nm": 2.32, "refractive_index_at_589_nm_by_polarisation": {"across c": 2.35, "along c": 2.27}, "birefringence_at_long_wavelengths": 0.076, "birefringence_at_589_nm": 0.083, "abbe_number": 27, "onset_of_direct_absorption_at_1_per_μm_eV": 3.4, "onset_above_band_gap_eV": 0.27, "onset_of_direct_absorption_at_10_per_μm_eV": 5.11, "direct_absorption_at_589_nm_per_μm": 0, "efficiency_of_an_ideal_solar_cell_0.5_μm_thick_by_direct_absorption_percent": 1.2}, "structure": {"cell": {"a": 10.173, "c": 6.102}, "sites": [["Ce", "6c", 0.1392, 0.3757, 0], ["Zn", "2a", 0, 0, 0.0753], ["Al", "2b", "1/3", "2/3", 0.4187], ["S", "2b", "1/3", "2/3", 0.7839], ["S", "6c", 0.0957, 0.2506, 0.5396], ["S", "6c", 0.1018, 0.5816, 0.2702]], "relaxed_in": "r²SCAN", "starting_structure": "a calculated one from the Materials Project"}, "ground_state": {"method": "r²SCAN", "program": "dft", "energy_above_hull_meV_per_atom": 17, "magnetic_order": "ferromagnetic", "kind_of_order_is_decided_in_this_method": false}, "notes_on_the_results": {"notes": ["Every transition is moved up by 2.47 eV, which makes the least direct gap 3.34 eV, as in HSE06. The band gap in HSE06 is 3.13 eV, and without phonons nothing is absorbed between the two.", "The transition across r²SCAN's least direct gap, at K, is forbidden or nearly so: its Kane energy 2|p|²/m is under 0.01 eV. The first transition at that point whose mean Kane energy is 1 eV or more lies 2.42 eV higher.", "The polarisations' onsets lie close together: their spread, from where one reaches 1 per μm to where all do, is 0.02 eV.", "Up to 10 eV, the mean ε₂, smoothed, has peaks of 0.37 at 3.5 eV, 0.40 at 4.2 eV and 9.6 at 8.8 eV.", "Sunlight (AM1.5G) offers 1.3 mA/cm² above the band gap of 3.13 eV, of which a film 500 nm thick on a mirror, with no reflection at its front, absorbs 0.5 by direct transitions. With only the radiative loss of a perfect absorber with that gap, a film's efficiency would be 1.2%. That is as uncertain as the absorption near the edge.", "The shift exceeds the gap that it corrects, so the strength of the absorption near the edge is uncertain. Where that absorption is strong, the index is uncertain too, even at long wavelengths. In a magnet one shift for all transitions is crude, and those within an ion's own shell, which colour many such crystals, are missing. r²SCAN misplaces the f levels of Ce, so the transitions from or to them are unreliable.", "The remaining notes are on the crystal's structure and ground state.", "The crystal's relaxation moved far from the starting structure.", "The magnetic order is undecided, since the lowest states are too close to rank with confidence.", "Beside the open 4f shell of trivalent Ce, the gap in r²SCAN usually opens at the 4f levels, and one of this size was typically a third of HSE06's in our tests."]}, "run_times": {"this_property": ["HSE06 single point with band energies, 2 runs (24 atoms, 16 k-points, spin-polarised): 22 min (bands at 1 k-point) and 22 min (bands at 2 k-points) on 16 vCPUs (AMD EPYC).", "r²SCAN single point with independent-particle optics, 2 runs (24 atoms, 96 k-points, spin-polarised): 13 min (1 k-point for the optics, 107 empty bands) and 43 min (174 empty bands) on 16 vCPUs (AMD EPYC).", "Together these used 26 vCPU-hours."]}}